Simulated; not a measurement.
{"formula": "Ag3Sn2Si3P6", "space_group": "I-43m", "property": "doping limits", "method": {"name": "r²SCAN supercells of the charged native defects, at one k-point, corrected for their size, and set against HSE06's band edges", "program": "VASP 6.6.1, with our DFT code for the band edges and the permittivity, and pydefect 0.10.1 for the correction", "known_error": "Where two crystals' limits differed by 0.75 eV or more, the one with the lower value had reached the higher measured carrier density in 26 of 26 p-type pairs, mostly against three oxides, and 36 of 47 n-type ones, and in wide gaps the limits can be too hopeful by 0.7 eV or more."}, "notes": ["A limit is the Fermi level at which the first of these native defects costs nothing, and says nothing of whether a dopant dissolves or is shallow."], "caution": "The crystal's structure or ground state is in some doubt; see the notes after the results.", "structure": {"cell": {"a": 10.407}, "sites": [["Ag", "12e", 0.1966, 0, 0], ["Sn", "8c", 0.2053, 0.2053, 0.2053], ["Si", "12d", 0.25, 0.5, 0], ["P", "24g", 0.1257, 0.1257, 0.6266]], "relaxed_in": "r²SCAN", "starting_structure": "a measured one from the Crystallography Open Database"}, "values": {"host_band_gap_eV": 0.51, "p_type_limit_above_valence_band_eV": -1.06, "n_type_limit_below_conduction_band_eV": 0.34, "growth_for_these_limits": "the best for each doping"}, "ground_state": {"method": "r²SCAN", "program": "our DFT code", "energy_above_hull_meV_per_atom": 0, "magnetic_order": "none"}, "notes_on_the_results": {"notes": ["The limits are from vacancies of Ag, Sn, Si and P; interstitial Ag, Sn, Si and P; the antisites Ag on Sn, Ag on Si, Ag on P, Sn on Ag, Sn on Si, Sn on P, Si on Ag, Si on Sn, Si on P, P on Ag, P on Sn and P on Si. Net charges are in brackets, with any spin. The elements' usual charges are no guide here, so each is taken with its electrons paired at growing charges of both signs, up to one that is too great for it, and beyond 4 only as far as its ions' full charges lead. Unpaired electrons are tried where one of those states has a level for them. A listed state needn't be the defect's stable one anywhere in the gap, and at a high charge may include carriers that the host traps beside it. A defect that rebuilds its bonds in a way that wasn't calculated may cost less, which would make a limit too hopeful. The supercell has 56 atoms, and its images lie 10.4 Å apart. There, at one mean-value k-point, away from Γ, VASP relaxed 198 defect structures with PBEsol, and then, with r²SCAN, each defect's best at each charge that it held. A relaxation stops, often at its first step in the second functional, once it is predicted to gain under 4 meV more in the first or 8 meV in the second, and that gain is counted. One that runs out of steps may have up to 50 meV left. The size correction (after Kumagai and Oba) uses a static permittivity of 19.6, from our DFT code's perturbation theory with r²SCAN. That functional gives this crystal a direct gap of only 0.40 eV, so the permittivity is a rough one, from a coarse k-mesh that avoids the points of high symmetry.", "Aligned by the mean electrostatic potential, HSE06's valence-band top lies 0.08 eV below r²SCAN's, and its conduction-band bottom 0.06 eV above r²SCAN's, whose gap is 0.36 eV with the supercell's settings. These values leave out spin–orbit coupling, which hardly changes the ground state's gap. The chemical potentials are bounded by the crystal's competing phases, calculated in our DFT code with r²SCAN at 0 K. Any lower form of its own formula is ignored.", "p-type limit: −1.06 eV, counted from the valence-band top into the gap, and so inside the band. Only with the Fermi level there would P on Sn (+) cost nothing. This is in the growth that favours p-type doping most, with chemical potentials, counted from the elements at 0 K, of 0.00 eV for Ag, 0.00 eV for Sn, 0.00 eV for Si and −0.39 eV for P, in equilibrium with elemental Ag, elemental Si and elemental Sn.", "In that growth, with the Fermi level at the valence-band top, the formation energies, in the order in which the donors would pin it, are 1.06 eV for P on Sn (+), 1.60 eV for Sn on Ag (+), 3.48 eV for interstitial Si (2+), 1.76 eV for interstitial Ag (+), 3.63 eV for interstitial Sn (2+), 1.87 eV for P on Si (+) and 3.78 eV for interstitial Sn (+, spin 1/2). P on Sn (+) has 3 P at 2.29 Å, where Sn had 3 P at 2.62 Å and 3 Ag at 3.02 Å (of which 3 Ag are now 3.46 Å away), and lies 0.4 Å off the site.", "n-type limit: 0.34 eV, counted from the conduction-band bottom into the gap. With the Fermi level there, the Ag vacancy (−) and Ag on Sn (−) cost nothing. This is in the growth that favours n-type doping most, with chemical potentials, counted from the elements at 0 K, of −0.17 eV for Ag, 0.00 eV for Sn, −0.39 eV for Si and −0.11 eV for P, in equilibrium with elemental Sn and solid SnP from our own calculations.", "In that growth, with the Fermi level at the conduction-band bottom, the formation energies, in the order in which the acceptors would pin it, are −0.34 eV for the Ag vacancy (−), −0.34 eV for Ag on Sn (−), 0.04 eV for Ag on Si (3−), 0.05 eV for the Sn vacancy (2−), 0.69 eV for the Si vacancy (4−), 0.82 eV for the P vacancy (3−), 0.44 eV for Si on P (−), 0.45 eV for Sn on P (−), 0.93 eV for P on Ag (2−), 1.63 eV for P on Si (3−), 0.62 eV for P on Sn (−), 1.30 eV for Ag on P (2−), 3.34 eV for interstitial Ag (3−), 1.15 eV for interstitial P (−), 1.30 eV for P on Si (−), 2.82 eV for interstitial Si (2−), 3.06 eV for interstitial Sn (2−), 1.59 eV for Sn on Ag (−), 1.73 eV for Si on Ag (−) and 2.59 eV for interstitial Ag (−). Where a defect costs more at a greater charge, by these energies it never takes that charge with the Fermi level in the gap. Around the Ag vacancy (−), its 2 nearest P (at first 2.61 Å away) move about 0.1 Å inwards, its 4 nearest Ag (at first 2.89 Å away) move by under 0.05 Å on average, and its 2 nearest Sn (at first 3.02 Å away) move about 0.1 Å inwards.", "The Ag vacancy (+), the Sn vacancy (2+), the Sn vacancy (+), the Si vacancy (2+), the Si vacancy (+), the P vacancy (+), interstitial Ag (3+), interstitial Ag (2+), interstitial Sn (4+), interstitial Sn (3+), interstitial Si (4+), interstitial Si (+), interstitial Si (3+), interstitial P (+), Ag on Sn (+), Ag on Si (+), Ag on P (2+), Ag on P (+), Sn on Ag (3+), Sn on Ag (2+), Sn on Si (2+), Sn on Si (+), Sn on P (+), Si on Ag (+), Si on Sn (2+), Si on Sn (+), Si on P (+), P on Ag (2+), P on Ag (+), P on Sn (3+), P on Sn (2+), P on Si (3+), P on Si (2+), the Si vacancy (2−), the P vacancy (−) and Ag on Si (−) are left out, since each doesn't hold that charge here, and takes electrons from the valence band or from distant atoms. The Ag vacancy (3−), the Ag vacancy (2−), the Sn vacancy (4−), the Sn vacancy (3−), interstitial Sn (4−), interstitial Sn (3−), interstitial Si (4−), interstitial Si (3−), interstitial P (3−), interstitial P (2−), Ag on Sn (3−), Ag on Sn (2−), Ag on P (4−), Ag on P (3−), Sn on Ag (3−), Sn on Ag (2−), Sn on Si (2−), Sn on Si (−), Sn on P (3−), Sn on P (2−), Si on Ag (3−), Si on Ag (2−), Si on Sn (2−), Si on Sn (−), Si on P (3−), Si on P (2−), P on Ag (4−), P on Ag (3−), P on Sn (3−), P on Sn (2−), P on Si (5−) and P on Si (4−) are left out, since each doesn't hold that charge here, and gives electrons to the conduction band or to distant atoms. Whether a defect holds a charge was tested only in PBEsol or r²SCAN, so a state that is left out might be held with the Fermi level between r²SCAN's band edge and HSE06's. The p-type limit lies beyond r²SCAN's own band edge, so such a state could pin the Fermi level sooner. A hole or an electron in a wide orbital that is made of a band's own states is taken to move with that band's edge from r²SCAN to HSE06. The formation energies above include that change, which is 0.17 eV for interstitial Si (2+) and 0.12 eV for interstitial Ag (−). Far inside a band, a charge state that wasn't calculated can form first. So may one that the defect doesn't hold at the band's edge. Such a limit can therefore be too hopeful, by up to about 1 eV.", "The remaining notes are on the crystal's structure and ground state.", "In r²SCAN, a gap as narrow as this crystal's is often half the real one, or less."]}, "run_times": {"this_property": ["Our DFT code, r²SCAN single point (28 atoms, 3×3×3 k-mesh): 10 s on 4 vCPUs (Intel Xeon 6975P-C).", "Our DFT code, HSE06 single point with band energies (28 atoms, 3×3×3 k-mesh, bands at 2 k-points): 2.4 min on 16 vCPUs (AMD EPYC).", "Our DFT code, r²SCAN single point with band energies (28 atoms, 32 k-points, bands at 4 k-points): 20 s on 4 vCPUs (AMD EPYC 9R45).", "Our DFT code, r²SCAN DFPT permittivity and Born charges with their ground state (28 atoms, 3×3×3 k-mesh): 5.4 min on 16 vCPUs (AMD EPYC).", "Our DFT code, r²SCAN DFPT Γ-point phonons with their ground state (28 atoms, 3×3×3 k-mesh): 3.0 min on one H100 GPU.", "pydefect, finite-size charge corrections, 226 runs: 2 to 5 s each on 4 vCPUs, summing to 11 min.", "Its runs, timed or not, include those on the perfect crystal, and any on an element, but not those behind its hull of competing phases."]}}